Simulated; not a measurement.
{"formula": "AgMgGaSe3", "space_group": "Cm", "property": "point defect", "of": {"defect": "Ag on Mg's site"}, "method": {"name": "HSE06 supercell at one k-point, with the atoms held where r²SCAN+rVV10 left them after a search in PBEsol, and corrected for its size", "program": "VASP 6.6.1, with our DFT code for the band gap and the permittivities, and pydefect 0.10.1 for the correction", "known_error": "This sort of defect wasn't checked systematically, but donors' levels deeper than 0.1 eV were 0.3 eV from measured ones on average, and anion vacancies' 0.5 eV."}, "notes": ["Charges from +1 to −3 were calculated, in a supercell of 48 atoms whose images lie 10.1 Å apart. There, at one mean-value k-point, away from Γ, VASP relaxed 15 defect structures with PBEsol, and then, with r²SCAN+rVV10, the best at each charge that the defect held. A relaxation stops, often at its first step in the second functional, once it is predicted to gain under 4 meV more in the first or 8 meV in the second, and that gain is counted. One that runs out of steps may have up to 50 meV left. The size correction (after Kumagai and Oba) uses a static permittivity of 8.3 to 9.9 by axis.", "Where Ag has a partly filled d or f shell, its levels are less sure, since its structures and spins come from semilocal functionals, and a hybrid too can misplace such a shell.", "Only the nearest neighbours are listed, so longer bonds may be left out.", "The remaining notes are on the crystal's structure and ground state.", "r²SCAN+rVV10 puts Cu's and Ag's filled d levels too high, so such a compound's gap is typically 0.6 to 1.1 eV too narrow, and can close."], "values": {"host_band_gap_eV": 1.3, "stable_charges": [0, -1], "transition_levels": [{"charges": "0/-1", "above_valence_band_eV": 0.13, "below_conduction_band_eV": 1.17}]}, "structure": {"cell": {"a": 13.7, "b": 4.051, "c": 6.013, "beta": 115.65}, "sites": [["Ag", "2a", 0, 0, 0], ["Mg", "2a", 0.3271, 0, 0.3167], ["Ga", "2a", 0.6588, 0, 0.6695], ["Se", "2a", 0.1665, 0, 0.4377], ["Se", "2a", 0.4977, 0, 0.7179], ["Se", "2a", 0.8182, 0, 0.0538]], "relaxed_in": "r²SCAN+rVV10", "starting_structure": "a calculated one, made by putting other elements into a structure from the Materials Project or the Crystallography Open Database and relaxing it with the learned potential PET-OMat"}, "ground_state": {"method": "r²SCAN+rVV10", "program": "our DFT code", "energy_above_hull_meV_per_atom": 37, "magnetic_order": "none"}, "notes_on_the_results": {"notes": ["VASP then ran HSE06 on two of the defect's structures and on the perfect cell, with the atoms held. Those are the states that were stable in r²SCAN or might become so, with any other spin that lay lowest in PBEsol but that neither of the two could hold, and the hybrid hasn't tested any other charge. The valence-band top is the perfect cell's highest level, moved by r²SCAN's step from its k-point to the true top, and the gap of 1.3 eV is HSE06's by our DFT code.", "As the Fermi level rises through the gap, the defect's charge goes from 0 to −1. (0/−1) lies 0.13 eV above the valence-band top and 1.17 eV below the conduction-band bottom. No positive state was found to be stable in the gap.", "Counting from the valence-band top, the study from r²SCAN+rVV10's energies, in the same gap, has (0/−1) at 0.30 eV.", "At a charge of −1, it has 4 Se at 2.59 to 2.62 Å, where Mg had 4 Se at 2.53 to 2.60 Å. At a charge of 0, with one unpaired electron and 46% of the atoms' spin on three Se, it has 4 Se at 2.57 to 2.64 Å, where Mg had 4 Se at 2.53 to 2.60 Å."]}, "run_times": {"this_property": ["Our DFT code, r²SCAN single point, 2 runs (6 atoms): 11 s (64 k-points) and 38 s (243 k-points) on 4 vCPUs (Intel Xeon).", "Our DFT code, r²SCAN single point with band energies, 3 runs (6 atoms): from 9 s (135 k-points, bands at 4 k-points) to 66 s (144 k-points, bands at 283 k-points) on 4 vCPUs, summing to 85 s.", "Our DFT code, HSE06 single point with band energies (6 atoms, 135 k-points, bands at 2 k-points): 62 s on 16 vCPUs (AMD EPYC).", "Our DFT code, r²SCAN DFPT Γ-point phonons, permittivity and Born charges with their ground state (6 atoms, 144 k-points, further k-points of its own for the field's response): 1.7 min on 4 vCPUs (AMD EPYC 9R45).", "pydefect, finite-size charge corrections, 23 runs: 2 to 3 s each on 4 vCPUs, summing to 61 s.", "Its runs, timed or not, include those on the perfect crystal, and the semilocal search for the defect's structures."]}}